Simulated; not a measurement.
{"formula": "SrCuCrS3", "space_group": "Cmcm", "property": "band gap and magnetic moments under pressure", "method": {"name": "r²SCAN, from cells of slightly less and more volume with the shape and atoms relaxed, at 0 K", "program": "dft", "known_error": "In our tests of r²SCAN on nine mostly stiff crystals without moments, the gap's dE/d ln V was on average 1.0 eV from the measured one and its dE/dP 7 meV per GPa, though a soft crystal's error per GPa can be many times that, and those tests say nothing of a magnet's slopes."}, "notes": ["The remaining notes are on the crystal's structure and ground state.", "r²SCAN can choose the wrong magnetic order, or give one to a crystal that really has none."], "caution": "The crystal's structure or ground state is in some doubt; see the notes after the results.", "structure": {"cell": {"a": 3.764, "b": 12.64, "c": 9.422}, "sites": [["Sr", "4c", 0, 0.25, 0.25], ["Cu", "4c", 0, 0.5322, 0.25], ["Cr", "4a", 0, 0, 0], ["S", "4c", 0, 0.9309, 0.25], ["S", "8f", 0, 0.3733, 0.5459]], "relaxed_in": "r²SCAN", "starting_structure": "a calculated one from the Open Quantum Materials Database"}, "values": {"gap_slope_with_pressure_meV_per_GPa": 26.8, "gap_slope_with_log_volume_eV": -1.9, "least_direct_gap_slope_with_log_volume_eV": -1.79, "log_moment_slope_with_log_volume": 0.37, "hydrostatic_bulk_modulus_GPa": 70.8}, "ground_state": {"method": "r²SCAN", "program": "dft", "energy_above_hull_meV_per_atom": 48, "band_gap_eV": 0.34, "magnetic_order": "ferromagnetic"}, "notes_on_the_results": {"notes": ["With 1% less and more volume (steps of 0.01 in ln V), and the shape and atoms relaxed, in the same magnetic order, the pressure changes by +0.72 and −0.69 GPa, which is a bulk modulus of 70.8 GPa. Each 1% of volume changes a by 0.26%, b by 0.41% and c by 0.33%.", "The r²SCAN gap changes by +19 meV when squeezed and by −19 meV when stretched, so dE/d ln V is −1.90 eV and dE/dP is 26.8 meV per GPa.", "The least direct gap changes by +18 meV when squeezed and by −18 meV when stretched, so its dE/d ln V is −1.79 eV and its dE/dP is 25.3 meV per GPa.", "The integral of the spin density's size, which is 0.60 μB per atom, changes by −0.37% when squeezed and by +0.38% when stretched, so d ln m/d ln V is 0.37. The net moment doesn't change.", "The remaining notes are on the crystal's structure and ground state.", "Without a U, the gap in r²SCAN of a compound with moments on an open d shell can be several times too narrow."]}, "run_times": {"this_property": ["r²SCAN relaxation in a fixed cell, 6 runs (12 atoms, 160 k-points, spin-polarised): from 10 s (1 step) to 65 s (4 steps) on 16 vCPUs, summing to 2.6 min.", "r²SCAN single point with band energies, 3 runs (12 atoms, 160 k-points, bands at 30 k-points, spin-polarised): 11 to 17 s each on 16 vCPUs, summing to 42 s.", "Together these used 54 vCPU-minutes."]}}